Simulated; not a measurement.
{"formula": "BaSrAuAs", "space_group": "F-43m", "property": "Pockels effect", "method": {"name": "r²SCAN perturbation theory for χ⁽²⁾, the Raman tensors and the Born charges, and r²SCAN+rVV10 finite displacements for the vibrations at Γ, in a clamped cell at 0 K and at low optical frequency", "program": "The DFT code, with our own scripts for combining those by Veithen, Gonze and Ghosez's formula", "known_error": "In our tests on three crystals whose gaps in r²SCAN are under 1.5 eV, CdSe's r was 0.9 times the measured one, GaAs's 1.4 times, and CuCl's had the wrong sign."}, "notes": ["r is in Voigt's notation, with x, y and z along a, b and c. Symmetry gives the entries that aren't listed, and all change sign in the inverted crystal.", "Each largest value is over all polarisations of the light and directions of the field. The field's sense, which isn't given, is the one that makes r positive, and its parts' signs follow that.", "A field E changes the refractive index n by −n³rE/2.", "A direction in square brackets is a lattice vector's.", "The values leave out spin–orbit coupling."], "caution": "The crystal's structure or ground state is in some doubt; see the notes after the results.", "structure": {"cell": {"a": 7.752}, "sites": [["Ba", "4a", 0, 0, 0], ["Sr", "4b", 0.5, 0.5, 0.5], ["Au", "4c", 0.25, 0.25, 0.25], ["As", "4d", 0.75, 0.75, 0.75]], "relaxed_in": "r²SCAN+rVV10", "starting_structure": "a calculated one from the Alexandria database"}, "values": {"largest_r_pm_per_V": 1.93, "largest_n3r_pm_per_V": 130, "largest_n3r_over_the_permittivity_along_the_field_pm_per_V": 4.21, "of_the_largest_r": {"light_polarised": "along [111]", "field": "along [111]", "electrons_part_pm_per_V": 0.7, "ions_part_pm_per_V": 1.23, "clamped_permittivity_along_the_field": 30.8, "vibrations_that_give_most": [{"frequency_cm-1": 115, "part_pm_per_V": 1.51, "kinetic_energy": "68% on As and 28% on Ba"}, {"frequency_cm-1": 109, "part_pm_per_V": -0.25, "kinetic_energy": "69% on Sr and 29% on Ba"}]}, "r_pm_per_V": {"r41": 1.68}, "electrons_parts_pm_per_V": {"r41": 0.61}, "ions_parts_pm_per_V": {"r41": 1.07}, "refractive_index": 4.064}, "ground_state": {"method": "r²SCAN+rVV10", "program": "dft", "energy_above_hull_meV_per_atom": 44, "magnetic_order": "none"}, "notes_on_the_results": {"notes": ["The electrons' response keeps r²SCAN's own gap, which is about 0.9 eV on its k-mesh, though a mesh can miss the band edges. The cell is clamped, as above its acoustic resonances, so the part that a piezoelectric strain adds is left out.", "The product n³r is largest for about the same light and field as r.", "The ratio of n³r to the clamped permittivity along the field is largest for about the same light and field as r.", "The remaining notes are on the crystal's structure and ground state.", "At its size, the gap in r²SCAN+rVV10 is typically 20 to 40% too narrow, by our tests, and can be under half the real one."]}, "run_times": {"this_property": ["r²SCAN DFPT Raman tensors and χ⁽²⁾ with their ground state (4 atoms, 5×5×5 k-mesh, 10×10×10 k-mesh for the density and further k-points of its own for the field's response): 10 min on 16 vCPUs (Intel Xeon).", "r²SCAN+rVV10 finite-difference Γ-point phonons with their ground state (4 atoms, 6×6×6 k-mesh): 29 s on 4 vCPUs (Intel Xeon).", "r²SCAN DFPT permittivity and Born charges with their ground state (4 atoms, 6×6×6 k-mesh, 10×10×10 k-mesh for the density and further k-points of its own for the field's response): 84 s on 4 vCPUs (AMD EPYC).", "Together these used 2.9 vCPU-hours."]}}